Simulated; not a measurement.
{"formula": "KZn2(BO3)Cl2", "space_group": "R32", "property": "point defect", "of": {"defect": "Cl vacancy"}, "method": {"name": "r²SCAN supercell at one k-point, searched from several starting structures in PBEsol, corrected for its size, and set against HSE06's band edges", "program": "VASP 6.6.1, with our DFT code for the band edges and the permittivity, and pydefect 0.10.1 for the correction", "known_error": "Seven anion vacancies' levels were 0.6 eV from measured ones on average; formation energies were 0.5 eV off for Schottky and Frenkel pairs, nearly all in halides, and a like calculation of neutral oxygen vacancies was 0.8 eV off."}, "notes": ["Charges from +1 to −1 were calculated, in a supercell of 54 atoms whose images lie 9.9 Å apart. There, at one mean-value k-point, away from Γ, VASP relaxed five defect structures with PBEsol, and then, with r²SCAN, the best at each charge that the defect held. A relaxation stops, often at its first step in the second functional, once it is predicted to gain under 4 meV more in the first or 8 meV in the second, and that gain is counted. One that runs out of steps may have up to 50 meV left. The size correction (after Kumagai and Oba) uses a static permittivity of 4.6 to 5.6 by axis.", "The remaining notes are on the crystal's structure and ground state.", "The gap in r²SCAN is typically 20 to 30% too narrow, by our tests."], "caution": "Some of these results are doubtful; see the notes after them.", "values": {"host_band_gap_eV": 5.59, "stable_charges": [1, 0, -1], "transition_levels": [{"charges": "+1/0", "above_valence_band_eV": 3.96, "below_conduction_band_eV": 1.63}, {"charges": "0/-1", "above_valence_band_eV": 4.6, "below_conduction_band_eV": 0.99}], "formation_energy_with_fermi_level_at_valence_band_top_eV": {"+1": -2.19, "0": 1.76, "-1": 6.36}, "formation_energy_with_fermi_level_in_mid_gap_eV": 0.6, "growth_for_these_energies": {"favours_the_defect": "most", "chemical_potentials_from_elements_at_0_K_eV": {"Cl": -2.34}, "in_equilibrium_with": ["elemental Zn", "solid ZnO from the Materials Project", "solid Zn₄B₆O₁₃ from the Materials Project", "solid KCl from the Materials Project"]}, "opposite_growth": {"chemical_potentials_from_elements_at_0_K_eV": {"Cl": -1.2}, "in_equilibrium_with": ["Cl₂ gas at 1000 K and 1 bar"], "adds_to_formation_energy_eV": 1.14}, "unpaired_electrons": {"+1": 0, "0": 1, "-1": 0}, "capture_of_a_carrier": {"charge_before": 0, "captures": "hole", "zero_phonon_line_eV": 3.96, "relaxation_energy_eV": 1.9, "mean_phonon_energy_meV": 44, "huang_rhys_factor": null, "classical_barrier_to_nonradiative_capture_eV": 0.56, "emission_peak_if_radiative_eV": 2.05, "emission_width_at_300_K_eV": 0.82}}, "structure": {"cell": {"a": 4.948, "c": 26.383}, "sites": [["K", "3a", 0, 0, 0], ["Zn", "6c", 0, 0, 0.1944], ["B", "3b", 0, 0, 0.5], ["O", "9e", 0.2774, 0, 0.5], ["Cl", "6c", 0, 0, 0.2798]], "relaxed_in": "r²SCAN", "starting_structure": "a calculated one from the Materials Project"}, "ground_state": {"method": "r²SCAN", "program": "our DFT code", "energy_above_hull_meV_per_atom": 0, "magnetic_order": "none"}, "notes_on_the_results": {"notes": ["Aligned by the mean electrostatic potential, HSE06's valence-band top lies 0.91 eV below r²SCAN's, and its conduction-band bottom 0.34 eV above r²SCAN's, whose gap is 4.34 eV with the supercell's settings. Unless it is said below, a deep level stays put while those edges move, so its depth changes by that edge's shift.", "At a charge of +1, its nearest Zn (at first 2.25 Å away) moves about 0.6 Å outwards. At a charge of 0, with one unpaired electron and 60% of the atoms' spin on one Zn, its nearest Zn (at first 2.25 Å away) moves about 0.3 Å inwards. At a charge of −1, its nearest Zn (at first 2.25 Å away) moves about 0.7 Å inwards.", "At a charge of 0 the defect can capture a hole from the valence-band top, which frees 3.96 eV. The atoms then move, by 8.6 amu^½ Å in mass-weighted distance, and give 1.90 eV to phonons, so the emission peaks at 2.05 eV. Of that relaxation, 0.43 eV is the correction for the cell's size, mostly for the ions' polarisation beyond it. The motion and its forces are only those within the cell. By the forces that set off that motion, the phonons' mean energy is 44 meV, and so the Huang–Rhys factor is 43. That makes the band 0.68 eV wide at half its height in the cold, and 0.82 eV at 300 K. The two states' parabolas cross 0.56 eV up, which is the classical barrier to capture without light. Any error in HSE06's gap passes into these energies. Stiff modes rule the phonons' mean energy, and far softer ones the atoms' motion, so that Huang–Rhys factor can't be trusted. The hole is taken from its band's edge, though by this method it first traps itself in this crystal, by 0.42 eV, which would lower the zero-phonon line by as much. In our tests in GaN, this method's emission peaks were 0.15 to 0.9 eV too low.", "Cl₂ and O₂ are taken as no richer than at 1000 K and 1 bar, and all else is at 0 K. With the Fermi level less than 2.19 eV above the valence-band top its energy is below zero, so it would form until it had pushed the Fermi level back.", "HSE06 often makes so wide a gap too narrow, by a few tenths of an eV or, in the widest, by over 2 eV, so levels may lie further from one edge or both than is given, and one just inside the true gap may be missed. The edges' error also passes into the formation energies of charged states, and of those with a shallow or localised carrier."]}, "run_times": {"this_property": ["Our DFT code, r²SCAN single point (9 atoms, 50 k-points): 5 s on 4 vCPUs (AMD EPYC).", "Our DFT code, HSE06 single point with band energies (9 atoms, 32 k-points, bands at 1 k-point): 23 s on 16 vCPUs (AMD EPYC).", "Our DFT code, r²SCAN single point with band energies (9 atoms, 108 k-points, bands at 4 k-points): 5 s on 4 vCPUs (AMD EPYC).", "Our DFT code, r²SCAN DFPT Γ-point phonons, permittivity and Born charges with their ground state (9 atoms, 50 k-points, further k-points of its own for the field's response): 16 s on 16 vCPUs (AMD EPYC).", "pydefect, finite-size charge corrections, 6 runs: 2 to 3 s each on 4 vCPUs, summing to 14 s.", "Its runs, timed or not, include those on the perfect crystal, and any on an element, but not those behind its hull of competing phases."]}}